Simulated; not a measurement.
{"formula": "Ca6MoO8", "space_group": "I4/mmm", "property": "refractive index and optical absorption", "method": {"name": "r²SCAN+U by independent particles, moved to HSE06's gap, without excitons, local fields, phonons or spin–orbit coupling", "program": "dft", "known_error": "We have no test on magnets, and in our tests on 54 other crystals with direct gaps over 1.2 eV, it missed the refractive index measured below the gap by 3% on average."}, "notes": ["Those differ slightly, which adds to the error of any difference between the runs, and can by itself fail a check.", "In a magnet one shift for all transitions is crude, and those within an ion's own shell, which colour many such crystals, are missing.", "The onsets share the error of HSE06's gap. In our one test on a magnet of a 4d or 5d metal HSE06's gap was about 2 eV wider than the measured one, and in 44 magnetic insulators of 3d metals it missed by 0.7 eV on average.", "The remaining notes are on the crystal's structure and ground state.", "The gap in r²SCAN+U may be too narrow, but a U on Mo or W can also open a gap in a crystal that is really a metal.", "r²SCAN+U can choose the wrong magnetic order, or give one to a crystal that really has none.", "With a U, an order of the d orbitals can distort a crystal far more than it really does."], "caution": "Some of these results are doubtful; see the notes after them.", "structure": {"cell": {"a": 6.682, "c": 9.524}, "sites": [["Ca", "4c", 0, 0.5, 0], ["Ca", "8f", 0.25, 0.25, 0.25], ["Mo", "2a", 0, 0, 0], ["O", "4d", 0, 0.5, 0.25], ["O", "4e", 0, 0, 0.225], ["O", "8h", 0.2166, 0.2166, 0]], "relaxed_in": "r²SCAN+U (U = 2.7 eV on Mo)", "starting_structure": "a calculated one from the Alexandria database"}, "values": {"refractive_index_at_long_wavelengths": 1.92, "electronic_permittivity": 3.7, "refractive_index_at_589_nm": 1.97, "refractive_index_at_589_nm_by_polarisation": {"across c": 1.99, "along c": 1.94}, "abbe_number": null, "onset_of_direct_absorption_at_1_per_μm_eV": 3.48, "onset_above_band_gap_eV": 1.67, "onset_of_direct_absorption_at_10_per_μm_eV": 4.15, "direct_absorption_at_589_nm_per_μm": 0.0058, "efficiency_of_an_ideal_solar_cell_0.5_μm_thick_by_direct_absorption_percent": 1.1}, "ground_state": {"method": "r²SCAN+U", "program": "dft", "energy_above_hull_meV_per_atom": 9, "magnetic_order": "antiferromagnetic"}, "notes_on_the_results": {"notes": ["Every transition is moved up by 0.23 eV, which makes the least direct gap 1.87 eV, as in HSE06. The band gap in HSE06 is 1.81 eV, and without phonons nothing is absorbed between the two.", "The transition across r²SCAN+U's least direct gap is forbidden or nearly so: its Kane energy 2|p|²/m is under 0.01 eV. The first transition at that point whose mean Kane energy is 1 eV or more lies 2.21 eV higher.", "Direct absorption that is under 1 per μm, but can still matter in a thick piece, begins at the least direct gap of 1.87 eV.", "The polarisations' onsets lie close together: their spread, from where one reaches 1 per μm to where all do, is 0.06 eV.", "Up to 9 eV, the mean ε₂, smoothed, has peaks of 0.34 at 3.7 eV, 0.90 at 4.2 eV, 3.7 at 6.6 eV and 4.3 at 8.2 eV.", "Light of 589 nm lies above the direct gap, so the index there is the real part of a complex one, which we haven't tested and which can change fast with the wavelength. The mean index rises by 0.0406 from 656 to 486 nm, for an Abbe number of 24.0, which doesn't count, since the crystal absorbs at or near those wavelengths.", "Sunlight (AM1.5G) offers 19.3 mA/cm² above the band gap of 1.81 eV, of which a film 500 nm thick on a mirror, with no reflection at its front, absorbs 0.8 by direct transitions. With only the radiative loss of a perfect absorber with that gap, a film's efficiency would be 1.1%.", "HSE06 can hold up moments and open a false gap in a compound of a 4d or 5d metal that is really a metal, as many ruthenates and molybdates are.", "The remaining notes are on the crystal's structure and ground state.", "The crystal's structure is within 0.1 Å of space group Fm-3m.", "The crystal's relaxation began in space group Fm-3m with 15 atoms in the primitive cell, and didn't keep that symmetry."]}, "run_times": {"this_property": ["HSE06 single point with band energies (30 atoms, 3×3×3 k-mesh, bands at 3 k-points, spin-polarised): 76 s on 16 vCPUs (AMD EPYC).", "PBEsol+U single point, 2 runs (30 atoms, 8 k-points, spin-polarised): 12 s each on 4 vCPUs (AMD EPYC).", "PBEsol+U search for the lowest filling of the orbitals (30 atoms, 8 k-points, spin-polarised, light settings): 68 s on 4 vCPUs (AMD EPYC).", "HSE06 single point with band energies (30 atoms, 3×3×3 k-mesh, bands at 3 k-points, spin-polarised): 3.5 min on 32 vCPUs (AMD EPYC).", "r²SCAN+U single point with independent-particle optics, 2 runs (30 atoms, 100 k-points, spin-polarised): 32 s (1 k-point for the optics, 113 empty bands) and 13 min (161 empty bands) on 16 vCPUs (AMD EPYC).", "Together these used 6.0 vCPU-hours."]}}